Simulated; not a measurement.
{"formula": "Y2ScCu3", "space_group": "P4/mmm", "property": "Bader charges", "method": {"name": "r²SCAN, with Bader's analysis of the density", "program": "our DFT code", "known_error": "In our tests on over 100 crystals, our DFT code's and VASP's mean charges of an element differed by 0.01 e in the median, and by about 0.3 e at most, in perchlorates, where our DFT code's match a calculation with all the electrons."}, "notes": ["A Bader charge is not an oxidation state: in a salt it's usually smaller, and in an alloy it also counts how the atoms share the space.", "Our own script averages the atoms' charges, and gives any maximum of the density on a bond between two like atoms of a non-metal or metalloid to those atoms.", "Electrons between the atoms, as in an electride, count as an atom's unless the density has a maximum there."], "structure": {"cell": {"a": 3.389, "c": 10.15}, "sites": [["Y", "2g", 0, 0, 0.3262], ["Sc", "1a", 0, 0, 0], ["Cu", "1d", 0.5, 0.5, 0.5], ["Cu", "2h", 0.5, 0.5, 0.1433]], "relaxed_in": "r²SCAN", "starting_structure": "a calculated one from the Alexandria database"}, "values": {"mean_charges_e": {"Y": 1.49, "Sc": 1.49, "Cu": -1.49}, "mean_basin_volumes_Å3": {"Y": 16.6, "Sc": 11.9, "Cu": 23.8}}, "ground_state": {"method": "r²SCAN", "program": "our DFT code", "energy_above_hull_meV_per_atom": 26, "magnetic_order": "none"}, "run_times": {"this_property": ["Our DFT code, r²SCAN single point with Bader charges (6 atoms, 726 k-points): 20 s on 4 vCPUs (AMD EPYC)."]}}